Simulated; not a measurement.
{"material": "amorphous SiO₂/largely crystalline HfO₂ with an oxide layer of 75% Y and 25% Eu", "family": "dipole layers between amorphous silica and largely crystalline hafnia", "design": {"dopant": "Y", "codopant": "Eu", "share": 25}, "added_cations_1e14_per_cm2": {"Eu": 1.81, "Y": 5.44}, "method": "Learned potentials made this structure. NEP89 quenched the two films, and PET-MAD relaxed them, and then, with every mass set to 25 u, melted the middle of the stack at 5000 K, held it at 3200 K for 4.5 ps, cooled it to 1400 K in 9 ps and then to 100 K, and relaxed it. r²SCAN in VASP at 420 eV (PAW, Γ point, dipole correction) then relaxed it for up to 12 steps, towards 0.12 eV/Å. Atoms tagged 0 stayed where the potentials put them, and those tagged 2 moved as one body. A threshold shift is the vacuum step of a blank, which is the same stack with a layer of HfO₂, less this stack's. The learned potential is poor for open 4f shells, so it melted Y in place of Eu, and only the DFT relaxation tells the two apart. There Eu is trivalent, with its 4f electrons held in the core, so their levels are left out of the gap. Our DFT code has no PAW file of Eu, Gd or Yb with 4f in the core, so VASP calculated these cells. The undoped ones are our DFT code's.", "check_against_measurements": "This method missed its check: for six elements, differences between mean shifts were 0.32 V off, where 0.25 was allowed and predicting no change gives 0.44. That supports a large change's direction, and not its size. The other quantities are unchecked. No measured shift was compared for Eu. Measured with Y alone, in other stacks: −0.14 V for 0.1 nm of its oxide, and −0.22 V for 0.7 nm (Zheng et al., IEEE Transactions on Electron Devices, 2022).", "limits": "There is no silicon channel, gate metal or fixed charge, and the layer was put at the interface by hand. The potentials have no explicit long-range electrostatics. PET-MAD's energies favour large dipoles more than r²SCAN's do, so it probably exaggerates differences between layers. The slab's free faces can set its gap. The melt's height is fixed by an assumed volume for each oxide, which the added thickness mostly repeats.", "note": "This is one small glass. Its step scatters from glass to glass by 0.6 to 1.2 V, depending on the layer, so only the mean of many is a prediction. A state's shares are of its weight inside VASP's PAW spheres, and another division would give other shares.", "zero_of_the_shifts": "The blank only adds HfO₂ to HfO₂, which should shift nothing, yet its vacuum step lies 0.26 ± 0.05 V from that of the stack with no layer, for an unknown cause. So the zero of these shifts is unsure by about that much, and those from the blank were mostly more negative than the measured ones.", "threshold_shift_of_all_cells_V": {"mean": -0.601, "standard_error": 0.073, "cells": 128, "mean_from_the_stack_with_no_layer": -0.336}, "r2SCAN": {"vacuum_step_hafnia_less_silica_eV": -1.023, "slab_gap_eV": 4.372, "highest_filled_state_shares": {"Si": 0.0, "O": 0.9, "Hf": 0.09, "Y": 0.02, "Eu": 0.0}, "lowest_empty_state_shares": {"Si": 0.0, "O": 0.14, "Hf": 0.85, "Y": 0.01, "Eu": 0.0}, "threshold_shift_V": -1.059, "largest_force_left_eV_per_angstrom": 0.331, "dopants": {"Eu": {"effective_coordination_number": 5.45, "oxygen_bond_angstrom": 2.319, "share_of_its_oxygens_on_Si": 0.69, "share_of_its_oxygens_on_Hf": 0.31}, "Y": {"effective_coordination_number": 5.34, "oxygen_bond_angstrom": 2.281, "share_of_its_oxygens_on_Si": 0.48, "share_of_its_oxygens_on_Hf": 0.48}}, "Si_O_Si_bridges": 40, "oxygens_on_one_Si": 16, "O_O_bonds": 0}, "structure_from_the_learned_potentials": {"cell_angstrom": [10.5, 10.5, 29.0], "elements": "Si Si Si O O Si O Si O O O O O Si O Si O Si O O O Si O O Si O O O O O Si Si Si O Si Si O Si O O O O Si O Si O O O O O Si Si O O O Si Si O O O Si O O Si O O O O O O O O Hf O O O Hf O O O O O O O O O O O Hf Hf O O O O Hf O Hf Hf Hf Hf Hf O O O O Hf O Hf O Hf Hf O O O O Hf O O Hf O Hf Hf Hf O O Hf Hf O Hf Hf O O O O Hf O O O O O O O O O O Y Y Eu Y O O O Y O O Y O O O Eu O O O Y", "tags": "10000010011110101010001000001111110011000001101000111111111011110110100012221221221222211111122111212121121212221121112221122111221221211122122111111111111111111111", "positions_angstrom": [[4.809, 6.237, 11.981], [4.351, 6.326, 8.841], [2.448, 8.462, 7.993], [2.838, 4.144, 6.152], [7.627, 9.33, 5.295], [5.653, 1.527, 7.742], [5.124, 0.805, 9.078], [7.677, 0.293, 5.989], [6.146, 0.677, 6.423], [4.83, 4.724, 15.892], [7.194, 8.433, 11.575], [4.137, 6.196, 10.499], [3.247, 9.667, 13.335], [7.079, 5.138, 6.095], [9.581, 9.113, 12.895], [1.261, 4.443, 6.402], [9.949, 3.72, 10.171], [0.442, 7.311, 6.343], [4.27, 9.552, 10.806], [1.574, 8.473, 6.609], [0.241, 3.421, 5.601], [9.214, 2.897, 5.918], [8.86, 6.48, 12.524], [8.537, 1.519, 5.258], [8.112, 7.9, 5.925], [5.745, 7.101, 8.683], [7.882, 7.853, 7.546], [10.353, 6.924, 7.794], [8.524, 2.385, 12.09], [0.542, 1.743, 11.487], [0.343, 7.224, 9.409], [9.619, 2.301, 10.918], [7.614, 6.911, 11.485], [0.958, 5.872, 10.04], [7.291, 6.694, 8.535], [4.309, 4.074, 6.831], [4.601, 7.72, 12.657], [10.114, 7.702, 12.394], [3.362, 9.729, 8.34], [4.557, 2.524, 7.143], [8.149, 4.062, 5.533], [8.451, 0.153, 7.407], [8.473, 1.536, 8.275], [10.097, 7.819, 10.737], [3.817, 0.052, 9.626], [7.405, 5.312, 7.687], [1.456, 8.376, 9.249], [3.285, 7.091, 7.907], [7.002, 2.208, 8.345], [9.685, 7.836, 5.49], [4.521, 9.359, 12.382], [8.986, 1.088, 15.318], [7.992, 6.462, 9.954], [9.67, 2.308, 14.505], [1.349, 8.874, 15.601], [1.334, 10.38, 16.138], [2.11, 2.088, 11.118], [9.028, 1.243, 9.786], [3.092, 2.102, 12.344], [4.376, 4.826, 8.266], [4.278, 4.238, 14.405], [6.396, 5.884, 11.949], [2.062, 3.512, 10.306], [0.863, 4.327, 9.613], [0.984, 4.418, 8.022], [2.596, 0.993, 10.023], [10.0, 9.928, 18.412], [9.368, 2.627, 7.515], [4.313, 8.542, 15.924], [7.318, 6.586, 5.36], [1.026, 5.926, 5.765], [5.529, 4.662, 5.905], [1.075, 9.942, 19.583], [3.642, 6.556, 21.919], [6.129, 1.309, 23.678], [3.642, 10.055, 21.921], [6.105, 2.984, 19.636], [6.171, 6.556, 21.721], [0.924, 6.552, 21.742], [5.398, 4.806, 20.119], [6.128, 4.807, 23.676], [3.329, 1.302, 23.739], [4.853, 1.378, 20.015], [8.569, 8.303, 23.742], [0.883, 4.802, 23.699], [6.129, 8.312, 23.671], [8.898, 3.049, 21.927], [10.136, 2.946, 17.886], [6.26, 9.919, 19.567], [3.965, 8.271, 17.9], [2.192, 8.211, 19.129], [10.298, 4.767, 20.076], [2.362, 6.229, 16.272], [6.171, 10.063, 21.718], [2.18, 6.553, 23.322], [2.19, 1.338, 19.726], [0.956, 6.509, 19.607], [8.888, 1.192, 18.422], [10.016, 1.3, 22.222], [6.188, 2.968, 16.28], [7.422, 10.054, 23.306], [8.032, 1.693, 16.494], [0.925, 10.054, 21.741], [7.618, 10.062, 17.959], [2.184, 4.929, 19.156], [2.18, 3.051, 23.322], [10.344, 6.663, 17.923], [10.013, 4.8, 22.224], [4.842, 8.36, 20.093], [7.421, 6.553, 23.309], [2.18, 10.053, 23.322], [8.898, 10.051, 21.925], [10.284, 8.207, 20.122], [2.252, 2.966, 17.588], [6.173, 3.052, 21.719], [0.965, 3.12, 19.471], [2.835, 3.609, 14.757], [7.406, 1.298, 19.747], [7.421, 3.05, 23.308], [3.329, 8.303, 23.738], [4.76, 4.805, 22.203], [3.335, 4.905, 17.384], [6.112, 6.708, 19.558], [0.926, 3.047, 21.74], [3.644, 3.054, 21.923], [8.732, 8.142, 18.394], [3.561, 1.386, 18.301], [4.123, 5.387, 13.222], [4.759, 8.307, 22.2], [4.761, 1.305, 22.202], [5.34, 1.144, 15.96], [0.884, 8.304, 23.699], [8.567, 4.8, 23.74], [10.16, 4.887, 15.375], [10.014, 8.303, 22.224], [4.79, 3.044, 17.958], [10.203, 1.413, 20.04], [8.612, 7.938, 16.376], [0.885, 1.304, 23.699], [8.571, 1.299, 23.741], [2.12, 1.011, 15.307], [8.899, 6.552, 21.93], [3.328, 4.804, 23.737], [7.289, 3.427, 18.104], [4.401, 6.32, 18.285], [8.7, 4.156, 13.773], [7.903, 10.327, 12.386], [3.96, 1.235, 14.082], [0.987, 2.994, 15.709], [5.68, 10.313, 12.989], [0.802, 7.161, 13.368], [7.826, 6.212, 18.678], [6.404, 9.613, 16.172], [2.05, 10.422, 17.626], [10.297, 0.519, 16.155], [8.835, 4.78, 17.385], [8.02, 0.05, 14.576], [4.69, 10.204, 18.143], [7.485, 8.381, 20.026], [0.001, 7.095, 15.684], [6.058, 8.155, 17.916], [5.386, 3.085, 14.128], [7.563, 4.252, 15.517], [2.926, 7.731, 14.44]]}, "structure_after_r2SCAN": {"cell_angstrom": [10.5, 10.5, 29.0], "elements": "Si Si Si O O Si O Si O O O O O Si O Si O Si O O O Si O O Si O O O O O Si Si Si O Si Si O Si O O O O Si O Si O O O O O Si Si O O O Si Si O O O Si O O Si O O O O O O O O Hf O O O Hf O O O O O O O O O O O Hf Hf O O O O Hf O Hf Hf Hf Hf Hf O O O O Hf O Hf O Hf Hf O O O O Hf O O Hf O Hf Hf Hf O O Hf Hf O Hf Hf O O O O Hf O O O O O O O O O O Y Y Eu Y O O O Y O O Y O O O Eu O O O Y", "tags": "10000010011110101010001000001111110011000001101000111111111011110110100012221221221222211111122111212121121212221121112221122111221221211122122111111111111111111111", "positions_angstrom": [[4.546, 6.508, 11.949], [4.351, 6.326, 8.841], [2.448, 8.462, 7.993], [2.838, 4.144, 6.152], [7.627, 9.33, 5.295], [5.653, 1.527, 7.742], [5.098, 0.837, 9.074], [7.677, 0.293, 5.989], [6.146, 0.677, 6.423], [4.203, 5.142, 15.719], [6.945, 8.615, 11.371], [3.999, 6.348, 10.442], [2.785, 9.923, 13.228], [7.079, 5.138, 6.095], [9.17, 9.224, 12.983], [1.261, 4.443, 6.402], [9.838, 3.674, 10.135], [0.442, 7.311, 6.343], [4.062, 9.815, 10.842], [1.574, 8.473, 6.609], [0.241, 3.421, 5.601], [9.214, 2.897, 5.918], [8.614, 6.738, 12.462], [8.537, 1.519, 5.258], [8.112, 7.9, 5.925], [5.745, 7.101, 8.683], [7.882, 7.853, 7.546], [10.353, 6.924, 7.794], [8.402, 2.155, 11.928], [0.568, 1.79, 11.447], [0.243, 7.32, 9.396], [9.599, 2.224, 10.879], [7.359, 7.104, 11.413], [0.633, 5.926, 10.086], [7.291, 6.694, 8.535], [4.309, 4.074, 6.831], [4.258, 7.96, 12.625], [9.85, 7.959, 12.258], [3.362, 9.729, 8.34], [4.557, 2.524, 7.143], [8.149, 4.062, 5.533], [8.451, 0.153, 7.407], [8.473, 1.536, 8.275], [9.927, 8.071, 10.624], [3.704, 0.196, 9.555], [7.405, 5.312, 7.687], [1.46, 8.357, 9.26], [3.285, 7.091, 7.907], [7.002, 2.208, 8.345], [9.685, 7.836, 5.49], [4.138, 9.593, 12.421], [8.549, 1.691, 15.098], [7.891, 6.477, 9.999], [9.268, 2.987, 14.4], [0.885, 9.334, 15.51], [0.789, 10.894, 15.955], [2.085, 2.193, 10.939], [9.116, 1.168, 9.705], [3.249, 2.116, 11.982], [4.376, 4.826, 8.266], [3.816, 4.568, 14.229], [6.149, 6.134, 12.014], [1.96, 3.695, 10.327], [0.708, 4.391, 9.603], [0.984, 4.418, 8.022], [2.463, 1.193, 9.704], [9.272, 10.698, 18.197], [9.368, 2.627, 7.515], [3.671, 9.094, 15.808], [7.318, 6.586, 5.36], [1.026, 5.926, 5.765], [5.529, 4.662, 5.905], [0.318, 10.608, 19.347], [2.808, 7.283, 21.646], [5.295, 2.037, 23.405], [2.808, 10.782, 21.648], [5.41, 3.655, 19.419], [5.338, 7.283, 21.449], [0.09, 7.279, 21.47], [4.618, 5.491, 19.785], [5.294, 5.534, 23.403], [2.496, 2.029, 23.466], [4.04, 2.161, 19.819], [7.735, 9.031, 23.469], [0.05, 5.53, 23.426], [5.295, 9.04, 23.399], [8.065, 3.776, 21.654], [9.575, 3.614, 17.612], [5.548, 10.613, 19.337], [3.242, 9.071, 17.761], [1.432, 8.853, 18.943], [9.493, 5.483, 19.748], [1.749, 6.291, 15.965], [5.337, 10.79, 21.445], [1.347, 7.28, 23.049], [1.378, 2.011, 19.496], [0.183, 7.216, 19.331], [8.087, 1.975, 18.26], [9.182, 2.028, 21.949], [5.679, 3.458, 16.114], [6.588, 10.781, 23.033], [7.568, 2.343, 16.232], [0.092, 10.781, 21.468], [6.912, 10.802, 17.768], [1.44, 5.633, 18.955], [1.347, 3.779, 23.049], [9.607, 7.459, 17.618], [9.18, 5.528, 21.951], [4.088, 9.069, 19.85], [6.588, 7.281, 23.036], [1.347, 10.78, 23.05], [8.064, 10.779, 21.652], [9.493, 8.901, 19.854], [1.688, 3.646, 17.421], [5.34, 3.779, 21.446], [0.24, 3.821, 19.252], [2.408, 3.826, 14.328], [6.61, 1.942, 19.618], [6.588, 3.777, 23.035], [2.495, 9.03, 23.465], [3.926, 5.533, 21.93], [2.843, 5.466, 17.344], [5.381, 7.423, 19.306], [0.092, 3.774, 21.467], [2.81, 3.782, 21.65], [7.972, 8.899, 18.189], [2.828, 2.053, 18.149], [3.71, 5.666, 13.042], [3.925, 9.034, 21.927], [3.927, 2.033, 21.929], [4.934, 1.633, 15.806], [0.051, 9.032, 23.426], [7.734, 5.527, 23.467], [9.495, 5.643, 15.206], [9.181, 9.03, 21.951], [4.236, 3.599, 17.709], [9.386, 2.208, 19.824], [7.742, 8.75, 16.137], [0.051, 2.032, 23.426], [7.737, 2.027, 23.468], [1.584, 1.584, 15.235], [8.065, 7.28, 21.657], [2.494, 5.532, 23.464], [6.817, 3.907, 18.018], [3.687, 7.107, 18.039], [8.121, 4.779, 13.776], [7.502, 10.558, 12.303], [3.47, 1.56, 14.034], [0.558, 3.888, 15.492], [5.343, 10.368, 13.178], [0.562, 7.492, 13.198], [7.078, 6.932, 18.408], [5.876, 10.067, 15.849], [1.422, 10.96, 17.49], [9.732, 0.847, 15.82], [8.261, 5.47, 17.288], [7.571, 0.68, 14.345], [3.976, 10.935, 17.996], [6.764, 9.078, 19.833], [-0.885, 7.965, 15.29], [5.382, 8.906, 17.767], [5.035, 3.515, 14.029], [6.96, 4.916, 15.483], [2.408, 8.008, 14.391]]}, "run_times": ["melt and quench of 2 cells with the learned potential PET-MAD, 64 runs (164 atoms): 2,312 to 5,777 s each on 4 vCPUs (AMD EPYC, Intel Xeon).", "r²SCAN relaxation in VASP, 128 runs (164 atoms): 1,114 to 4,416 s each on 16 vCPUs (AMD EPYC, Intel Xeon).", "HSE06 single point in VASP, 4 runs (164 atoms): 1,417 to 2,151 s each on 16 vCPUs (AMD EPYC)."]}